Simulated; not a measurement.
{"formula": "MgGeP2", "space_group": "I-42d", "property": "point defect", "of": {"defect": "interstitial P"}, "method": {"name": "r²SCAN supercell at one k-point, searched from several starting structures in PBEsol, corrected for its size, and set against HSE06's band edges", "program": "VASP 6.6.1, with our DFT code for the band edges and the permittivity, and pydefect 0.10.1 for the correction", "known_error": "This sort of defect wasn't checked systematically, but donors' levels deeper than 0.1 eV were 0.4 eV from measured ones on average, and anion vacancies' 0.6 eV; formation energies were 0.5 eV off for Schottky and Frenkel pairs, nearly all in halides, and a like calculation of neutral oxygen vacancies was 0.8 eV off."}, "notes": ["Charges from +5 to −3 were calculated, in a supercell of 48 atoms whose images lie 10.5 Å apart. There, at one mean-value k-point, away from Γ, VASP relaxed 33 defect structures with PBEsol, and then, with r²SCAN, the best at each charge that the defect held. A relaxation stops, often at its first step in the second functional, once it is predicted to gain under 4 meV more in the first or 8 meV in the second, and that gain is counted. One that runs out of steps may have up to 50 meV left. The size correction (after Kumagai and Oba) uses a static permittivity of 10.4 to 11.0 by axis.", "The remaining notes are on the crystal's structure and ground state.", "The gap in r²SCAN is typically 20 to 30% too narrow, by our tests."], "caution": "Some of these results are doubtful; see the notes after them.", "values": {"host_band_gap_eV": 2.11, "stable_charges": [3, 1, 0, -1], "transition_levels": [{"charges": "+3/+1", "above_valence_band_eV": 0.06, "below_conduction_band_eV": 2.05}, {"charges": "+1/0", "above_valence_band_eV": 0.8, "below_conduction_band_eV": 1.3}, {"charges": "0/-1", "above_valence_band_eV": 1.13, "below_conduction_band_eV": 0.98}], "formation_energy_with_fermi_level_at_valence_band_top_eV": {"+3": 1.59, "+2": 1.97, "+1": 1.71, "0": 2.51, "-1": 3.64, "-2": 6.21, "-3": 8.81}, "formation_energy_with_fermi_level_in_mid_gap_eV": 2.51, "growth_for_these_energies": {"favours_the_defect": "most", "chemical_potentials_from_elements_at_0_K_eV": {"P": -0.19}, "in_equilibrium_with": ["solid Mg₃P₂ from the Materials Project", "solid MgP₄ from the Materials Project"]}, "unpaired_electrons": {"+3": 0, "+1": 0, "0": 1, "-1": 0}, "capture_of_a_carrier": {"charge_before": -1, "captures": "hole", "zero_phonon_line_eV": 1.13, "relaxation_energy_eV": 0.25, "mean_phonon_energy_meV": 30, "huang_rhys_factor": 8.2, "classical_barrier_to_nonradiative_capture_eV": 0.77, "emission_peak_if_radiative_eV": 0.88, "emission_width_at_300_K_eV": 0.28}}, "structure": {"cell": {"a": 5.765, "c": 10.616}, "sites": [["Mg", "4a", 0, 0, 0], ["Ge", "4b", 0, 0, 0.5], ["P", "8d", 0.2804, 0.25, 0.125]], "relaxed_in": "r²SCAN", "starting_structure": "a calculated one from the Materials Project"}, "ground_state": {"method": "r²SCAN", "program": "our DFT code", "energy_above_hull_meV_per_atom": 4, "magnetic_order": "none"}, "notes_on_the_results": {"notes": ["Aligned by the mean electrostatic potential, HSE06's valence-band top lies 0.28 eV below r²SCAN's, and its conduction-band bottom 0.09 eV above r²SCAN's, whose gap is 1.74 eV with the supercell's settings. Unless it is said below, a deep level stays put while those edges move, so its depth changes by that edge's shift.", "The level (+3/+1) takes more than one electron at once (negative U), and there the charge +2 lies 0.32 eV higher.", "At a charge of −1, it has 1 P at 2.13 Å and 1 Ge at 2.23 Å, and one P atom has moved 0.7 Å away from it. At a charge of 0, with one unpaired electron and 45% of the atoms' spin on one P, it has 1 P at 2.09 Å and 1 Ge at 2.26 Å. At a charge of +1, it has 2 P at 2.12 to 2.33 Å and 1 Ge at 2.25 Å, and one Ge atom has moved 0.8 Å away from it. At a charge of +3, it has 2 P at 2.23 to 2.27 Å, 1 Ge at 2.41 Å and 1 Mg at 2.60 Å, and one P atom has moved 1.4 Å off its site.", "These energies put the crystal 4 meV per atom above its competing phases of other formulas, which is within the functional's error, so it is taken as level with them, which narrows the chemical potentials' range or fixes them. From its element at 0 K, whatever else that would form, it costs 0.19 eV less.", "At a charge of −1 the defect can capture a hole from the valence-band top, which frees 1.13 eV. The atoms then move, by 2.2 amu^½ Å in mass-weighted distance, and give 0.25 eV to phonons, so the emission peaks at 0.88 eV. Of that relaxation, 0.05 eV is the correction for the cell's size, mostly for the ions' polarisation beyond it. The motion and its forces are only those within the cell. By the forces that set off that motion, the phonons' mean energy is 30 meV, and so the Huang–Rhys factor is 8.2. That makes the band 0.21 eV wide at half its height in the cold, and 0.28 eV at 300 K. The two states' parabolas cross 0.77 eV up, which is the classical barrier to capture without light. Any error in HSE06's gap passes into these energies. Stiff modes rule the phonons' mean energy, so the Huang–Rhys factor is a lower bound. In our tests in GaN, this method's emission peaks were 0.15 to 0.9 eV too low.", "At a charge of +4 at least one starting structure didn't settle, or rearranged the whole cell, and is left out. That near the valence-band top, and at so high a charge, (+3/+1) may not lie in the gap at all, given the error of the correction for the cell's size.", "With the Fermi level at the valence-band top, the formation energy is 3.37 eV at a charge of +5 and 2.73 eV at +4. By these runs those charges are never stable, and in a larger cell the defect may not keep them.", "At a charge of −2, where it isn't stable, the last carriers may be the band's own, which only so small a cell holds near the defect. The size correction reaches 1.8 eV, so the energy at a charge of +3 is less sure. The level (+3/+1) lies inside r²SCAN's own valence band, and would leave the gap if it moved with that edge to HSE06's. Each charge's spin was chosen at a k-point that splits degenerate levels, and in PBEsol unless another came close there, so a higher one may be the true one. Only its likeliest places were calculated, so a lower one may have been missed. Only the nearest neighbours are listed, so longer bonds may be left out."]}, "run_times": {"this_property": ["Our DFT code, r²SCAN single point (8 atoms, 75 k-points): 6 s on 4 vCPUs (AMD EPYC).", "Our DFT code, HSE06 single point with band energies (8 atoms, 75 k-points, bands at 2 k-points): 31 s on 16 vCPUs (AMD EPYC).", "Our DFT code, r²SCAN single point with band energies (8 atoms, 5×5×5 k-mesh, bands at 4 k-points): 6 s on 4 vCPUs (AMD EPYC).", "Our DFT code, r²SCAN DFPT Γ-point phonons, permittivity and Born charges with their ground state (8 atoms, 5×5×5 k-mesh, further k-points of its own for the field's response): 55 s on 4 vCPUs (AMD EPYC 9R45).", "pydefect, finite-size charge corrections, 43 runs: 2 to 3 s each on 4 vCPUs, summing to 94 s.", "Its runs, timed or not, include those on the perfect crystal, and any on an element, but not those behind its hull of competing phases."]}}